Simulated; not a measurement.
{"formula": "SrNH", "space_group": "Pnma", "property": "Seebeck coefficient against doping and temperature", "of": {"carriers": "holes"}, "method": {"name": "Boltzmann equation at a constant relaxation time, on HSE06's bands with spin–orbit coupling, as our own script fitted them to its levels and r²SCAN's", "program": "The DFT code and BoltzTraP2 26.3.1", "known_error": "In our only tests with gaps over 1 eV in r²SCAN, on three oxides and TiCoSb, whose gaps reach 2.2 eV, it fell short of all 14 measured coefficients, typically by a third."}, "notes": ["BoltzTraP2 interpolated the bands from 269 k-points that symmetry leaves distinct, and misses further points near the edges by about 2 meV.", "Each mass is that of one parabolic band with as many holes and the same conductivity or Seebeck coefficient.", "The values without an axis are for grains of all orientations side by side.", "While one sign of carrier conducts, the coefficient depends on how the relaxation time changes with energy, and not on its length. The second set of values has scattering in proportion to the density of states, which in doped crystals missed measurements by more, nearly always falling short, and sometimes had the wrong sign.", "Doping only moves the Fermi level in the static crystal's bands, which is crude at 10²¹ per cm³. Phonon drag and polarons are left out, and whether the crystal can be so doped or so heated isn't calculated.", "The remaining notes are on the crystal's structure and ground state.", "The gap in r²SCAN is typically 20 to 30% too narrow, by our tests."], "caution": "The crystal's structure or ground state is in some doubt; see the notes after the results.", "structure": {"cell": {"a": 7.535, "b": 3.945, "c": 5.6}, "sites": [["Sr", "4c", 0.1472, 0.25, 0.1918], ["N", "4c", 0.1156, 0.25, 0.7371], ["H", "4c", 0.018, 0.25, 0.6084]], "relaxed_in": "r²SCAN", "starting_structure": "a calculated one from the Materials Project"}, "values": {"net_doping_per_cm3": [1e+18, 1e+19, 1e+20, 1e+21], "seebeck_coefficient_microvolt_per_K": {"300 K": [514, 321, 160, 75], "600 K": [661, 464, 278, 135], "900 K": [742, 545, 351, 180]}, "seebeck_coefficient_with_scattering_by_density_of_states_microvolt_per_K": {"300 K": [429, 236, 75, 30], "600 K": [547, 351, 168, 56], "900 K": [626, 428, 237, 87]}, "seebeck_coefficient_by_axis_microvolt_per_K": {"a": {"300 K": [537, 344, 181, 75], "600 K": [679, 482, 293, 136], "900 K": [751, 553, 358, 180]}, "b": {"300 K": [499, 305, 141, 72], "600 K": [639, 443, 259, 130], "900 K": [728, 530, 338, 175]}, "c": {"300 K": [550, 357, 197, 84], "600 K": [699, 502, 311, 144], "900 K": [768, 570, 374, 191]}}, "conductivity_over_relaxation_time_1e18_per_ohm_m_s": {"300 K": [0.031, 0.31, 2.7, 22], "600 K": [0.025, 0.25, 2.4, 21], "900 K": [0.021, 0.21, 2.1, 19]}, "conductivity_over_relaxation_time_by_axis_1e18_per_ohm_m_s": {"a": {"300 K": [0.026, 0.26, 2.5, 25], "600 K": [0.025, 0.25, 2.5, 23], "900 K": [0.023, 0.23, 2.2, 21]}, "b": {"300 K": [0.059, 0.57, 4.7, 29], "600 K": [0.039, 0.39, 3.6, 28], "900 K": [0.031, 0.31, 3.0, 26]}, "c": {"300 K": [0.0091, 0.091, 0.93, 11], "600 K": [0.01, 0.1, 1.0, 11], "900 K": [0.01, 0.1, 1.0, 9.8]}}, "fermi_level_below_the_valence_band_top_eV": {"300 K": [-0.09, -0.03, 0.05, 0.19], "600 K": [-0.25, -0.13, 0.0, 0.17], "900 K": [-0.44, -0.27, -0.08, 0.13]}, "conductivity_mass_in_electron_masses": {"300 K": [0.9, 0.92, 1.0, 1.3], "600 K": [1.1, 1.1, 1.2, 1.4], "900 K": [1.3, 1.3, 1.4, 1.5]}, "seebeck_mass_in_electron_masses": {"300 K": [1.2, 1.2, 1.4, 2.6], "600 K": [1.8, 1.8, 2.0, 2.6], "900 K": [2.3, 2.3, 2.4, 2.7]}, "highest_power_factor_over_relaxation_time_1e10_W_per_m_K2_s": {"300 K": 12, "600 K": 38, "900 K": 61}, "doping_at_that_power_factor_per_cm3": {"300 K": 1e+21, "600 K": 1e+21, "900 K": 1e+21}, "seebeck_coefficient_at_that_power_factor_microvolt_per_K": {"300 K": 75, "600 K": 135, "900 K": 180}, "with_a_coefficient_of_at_least_100_microvolt_per_K": {"highest_power_factor_over_relaxation_time_1e10_W_per_m_K2_s": {"300 K": 11}, "doping_at_that_power_factor_per_cm3": {"300 K": 4e+20}, "seebeck_coefficient_at_that_power_factor_microvolt_per_K": {"300 K": 101}}, "gap_of_these_bands_eV": 3.17}, "ground_state": {"method": "r²SCAN", "program": "dft", "energy_above_hull_meV_per_atom": 0, "magnetic_order": "none"}, "notes_on_the_results": {"notes": ["The bands are r²SCAN's, corrected by a fit to HSE06's own levels at 62 k-points. Near the edges the fit misses a point that is left out of it by about 2 meV, on average.", "The bands have a gap of 3.17 eV, against a gap of 2.41 eV in r²SCAN with spin–orbit coupling.", "Within 0.3 eV of their top, the valence bands have maxima at Γ (one valley), at Γ (one valley, 0.12 eV lower), at the zone-boundary point k = (0, 0, 0.5) (one valley, 0.22 eV lower), at a point near k = (0.5, 0.2, 0) (2 valleys, 0.28 eV lower) and further off at other points. Here k is in the reciprocal axes of the conventional cell. Valleys with a barrier of under 15 meV between them count as one.", "The highest power factor is sought among the dopings of 10¹⁷ to 10²¹ per cm³ that give the coefficient the carriers' own sign, and leave the Fermi level within 0.5 eV of the gap. At 300, 600 and 900 K it is still rising at one of those limits. At 300 K its coefficient is under 100 μV/K in size, so the carriers' own conduction of heat would leave a poor thermoelectric.", "The remaining notes are on the crystal's structure and ground state.", "Learned potentials relaxed some other structures of this formula and put them higher, and DFT didn't calculate them, so one may still be lower."]}, "run_times": {"this_property": ["r²SCAN+SOC single point with band energies, 6 runs (12 atoms, 48 k-points): from 6 s (bands at 8 k-points) to 17 s (bands at 135 k-points) on 16 vCPUs, summing to 60 s.", "Gaussian-process model of a hybrid's correction to the bands, 3 runs: 2 s each on 4 vCPUs (Intel Xeon), summing to 6 s.", "HSE06+SOC single point with band energies, 2 runs (12 atoms, 32 k-points, light settings): 51 s (bands at 20 k-points) and 1.9 min (bands at 28 k-points) on 16 vCPUs.", "BoltzTraP2, band interpolation and Boltzmann transport (12 atoms, 12 bands, 269 irreducible k-points): 6 s on 4 vCPUs (Intel Xeon).", "BoltzTraP2, band interpolation and search for valleys (12 atoms, 12 bands, 269 irreducible k-points): 3 s on 4 vCPUs (Intel Xeon).", "Together these used 62 vCPU-minutes."]}}